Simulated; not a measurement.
{"formula": "IrPtGe2", "space_group": "P2_1/m", "property": "Mössbauer parameters", "of": {"nucleus": "193Ir"}, "method": {"name": "r²SCAN", "program": "dft", "known_error": "These runs use's own PAW data, which differ from the ground state's."}, "notes": ["Spin–orbit coupling is left out, which can move the gradients at and beside Ir and Pt. In our tests it moved some heavy elements' by next to nothing, and Bi's in Bi₂Se₃ by over half."], "values": {"sites": {"Ir": {"isomer_shift_mm_per_s": -0.77, "quadrupole_splitting_mm_per_s": 1.97, "Vzz_1e21_V_per_m2": 12.1, "asymmetry": 0.58, "Vzz_axis": "along b"}}}, "structure": {"cell": {"a": 5.542, "b": 3.686, "c": 6.249, "beta": 90.46}, "sites": [["Ir", "2e", 0.0023, 0.25, 0.2013], ["Pt", "2e", 0.5012, 0.25, 0.2956], ["Ge", "2e", 0.2985, 0.25, 0.9137], ["Ge", "2e", 0.8224, 0.25, 0.5816]], "relaxed_in": "r²SCAN", "starting_structure": "a calculated one from the Open Quantum Materials Database"}, "ground_state": {"method": "r²SCAN", "program": "dft", "energy_above_hull_meV_per_atom": 0, "magnetic_order": "none"}, "notes_on_the_results": {"notes": ["The parameters are for atoms at rest. Velocities are for the γ ray of 73 keV. The splitting has the sign of eQVzz, for the ground level's tabulated quadrupole moment Q of +751 mb (Stone, IAEA, INDC(NDS)-0833, 2021).", "By Löwdin's projections in the DFT code, Ir's d orbitals hold 8.11 electrons, and dxy + dx²−y² − (dxz + dyz)/2 − dz² is −0.07, with z along the axis of Vzz. These counts move charge from anions to cations, so they compare only between sites with like neighbours, and to about 0.03 electron. A positive imbalance makes Vzz more positive, but uneven p orbitals, which aren't counted, often outweigh it.", "The isomer shift is against Ir metal, from the density at the nucleus by a straight line that is fitted to the measured shifts of 7 sites. So few sites make the known error itself unsure, and five of them are complex ions, which we calculated in salts of our own choice."]}, "run_times": {"this_property": ["r²SCAN single point with electric field gradients (8 atoms, 3,080 k-points): 35 s on 16 vCPUs (Intel Xeon).", "r²SCAN single point with electric field gradients on a coarser k-mesh as a check (8 atoms, 1,344 k-points): 41 s on 4 vCPUs (Intel Xeon).", "r²SCAN single point (8 atoms, 700 k-points): 14 s on 16 vCPUs (AMD EPYC).", "Together these used 16 vCPU-minutes."]}}